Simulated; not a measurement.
{"material": "amorphous Si₈₃B₁₇ oxynitride with 26% N", "nominal_atomic_percent": {"B": 6.31, "N": 16.35, "O": 46.54, "Si": 30.8}, "how_its_cells_were_made": "The learned potential PET-MAD-S 1.6 cooled 6 melts of about 99 atoms (starting temperature 4000 to 4500 K) at 110 to 120 K/ps, with its pressure corrected to DFT's, to 45% of their starting temperature, and then to 300 K in a few ps. VASP, in r²SCAN+rVV10 without spin, then relaxed each glass's atoms and volume at 0 K. Springs kept the hot anions from pairing. So fast a quench leaves more disorder than a real glass has, and the composition may really crystallise or unmix.", "caution": "Some of these results are doubtful; see the notes after them.", "cell": "Number 6 of 6. One cell's values scatter about the glass's.", "atoms_in_the_cell": {"B": 6, "N": 16, "O": 45, "Si": 30}, "structure": {"method": "A learned potential's quench, last relaxed in r²SCAN+rVV10 by our DFT code.", "cubic_cell_side_angstrom": 10.566, "positions_angstrom": {"B": [[6.8, 4.62, 10.12], [1.98, 0.49, 6.47], [9.2, 4.3, 7.59], [6.06, 7.56, 6.18], [1.38, 1.75, 10.13], [4.65, 0.12, 1.15]], "N": [[0.74, 3.92, 1.65], [6.95, 6.76, 5.49], [9.01, 9.86, 10.25], [4.71, 7.28, 1.06], [6.27, 3.57, 0.37], [10.09, 1.19, 1.74], [2.08, 7.74, 0.0], [5.83, 9.98, 1.57], [9.72, 3.0, 7.17], [8.49, 3.64, 2.22], [5.92, 2.64, 2.69], [3.76, 8.75, 9.08], [0.54, 2.77, 9.52], [5.24, 8.31, 6.78], [6.54, 8.27, 3.17], [1.85, 7.07, 7.65]], "O": [[1.55, 4.17, 7.35], [5.01, 0.29, 7.59], [3.76, 6.24, 3.31], [1.08, 0.44, 10.12], [0.35, 9.14, 1.52], [10.16, 6.74, 0.29], [7.3, 7.92, 0.56], [9.78, 5.13, 8.56], [6.8, 0.48, 4.09], [4.02, 4.41, 1.44], [1.58, 5.11, 4.16], [7.69, 1.44, 0.74], [0.11, 2.92, 3.78], [9.23, 0.49, 5.78], [9.71, 0.6, 8.2], [1.82, 5.14, 9.8], [5.08, 2.82, 8.07], [5.55, 4.78, 6.45], [6.13, 5.09, 9.03], [8.5, 8.75, 4.7], [2.17, 1.0, 5.23], [4.28, 0.79, 3.72], [6.5, 9.27, 9.03], [6.23, 5.51, 2.46], [1.32, 6.97, 2.43], [4.52, 1.47, 0.88], [0.64, 9.01, 8.75], [8.38, 9.98, 2.32], [5.49, 2.11, 5.58], [1.98, 0.48, 2.62], [2.13, 7.59, 4.93], [2.38, 2.45, 0.24], [8.52, 6.3, 3.35], [3.58, 9.85, 0.9], [8.01, 5.21, 10.43], [7.38, 4.29, 4.55], [0.12, 10.02, 3.94], [10.56, 8.6, 6.12], [8.06, 4.78, 7.03], [1.55, 1.41, 7.42], [2.74, 2.86, 3.45], [2.21, 9.69, 6.69], [3.75, 5.22, 8.19], [7.35, 1.6, 7.34], [8.52, 7.47, 8.95]], "Si": [[5.73, 1.66, 7.14], [7.81, 8.68, 9.79], [7.67, 4.92, 3.08], [1.39, 3.81, 0.06], [5.64, 1.62, 4.05], [8.93, 1.45, 7.07], [5.11, 9.29, 8.12], [2.16, 5.43, 8.19], [4.9, 3.0, 1.28], [8.78, 0.31, 1.04], [2.08, 8.23, 8.93], [0.5, 10.47, 2.45], [4.67, 5.82, 2.04], [7.22, 2.75, 1.53], [9.74, 9.64, 5.17], [0.76, 7.62, 1.06], [6.89, 9.94, 2.93], [1.55, 8.19, 6.32], [10.03, 2.86, 2.26], [7.01, 5.1, 5.88], [3.62, 8.38, 0.22], [1.41, 3.78, 3.28], [10.4, 10.27, 9.32], [5.1, 4.44, 7.96], [6.05, 8.23, 1.54], [2.2, 6.53, 3.71], [7.7, 7.5, 4.13], [2.76, 1.26, 3.77], [0.75, 2.81, 7.82], [9.13, 6.15, 9.7]]}}, "density": {"method": "The volume that VASP's r²SCAN+rVV10 gave after the learned potential's quench.", "known_error": "It was 4% from the measured density (root mean square) in 45 oxide glasses and dense films.", "g_per_cm3": 2.61}, "thermal_conductivity": {"method": "Calculated by the harmonic theory of Allen and Feldman, in r²SCAN+rVV10 without spin, by our plane-wave PAW DFT code. That relaxed the cell's atoms again at its volume, to 0.003 eV/Å, and found its force constants by perturbation theory, at 500 eV and Γ. They were interpolated to 4×4×4 wavevectors, with the long-ranged forces of the Born charges. A mode's diffusivity sums its couplings to the others by the heat flux, and we gave that sum's delta function a Gaussian's standard deviation of 1.7 meV, which is four spacings of the lower half of the modes. The modes have Bose–Einstein statistics, and the structure is frozen at every temperature. Anharmonicity, the long free paths of sound waves, any electrons' heat and a film's interfaces are left out.", "known_error": "It usually reads low, and it failed its check on films. For about 55 bulk oxide glasses at room temperature, it gave a median 0.8 of the measured value, and 0.65 to 1.1 for eight in ten. About a quarter of those were measured as diffusivities, which we multiplied by our own heat capacities. For 19 oxide and nitride films the median was 0.8 too, but that range was 0.5 to 1.6, and it predicted the changes between one laboratory's films no better than assuming none. In–Zn and In–Ga–Zn oxides read 0.45 to 0.75, and no oxide of Hf or Zr could be checked. Other temperatures are nearly unchecked, and the cold values can be much lower still, as Si₃N₄'s was at 100 K.", "at_300_k_w_per_m_k": 1.06, "along_x_y_and_z_at_300_k_w_per_m_k": [1.02, 1.22, 0.917], "by_temperature_w_per_m_k": {"100 K": 0.45, "150 K": 0.672, "200 K": 0.837, "250 K": 0.961, "300 K": 1.06, "400 K": 1.19, "500 K": 1.27, "600 K": 1.32}}, "dielectric_response": {"method": "Perturbation theory in r²SCAN+rVV10 by our DFT code, on a shifted 2×2×2 mesh, with the ions' part from the harmonic modes at Γ. One soft mode can dominate that part in a cell.", "known_error": "These weren't themselves checked against measurements. In 356 oxide cells both constants were a median 2% above those of a method in VASP, whose static constant erred by about 25% against measured oxides. That one was 1.6 to 1.8 times too high for five of nine films with much La or Zr, and only 0.4 to 0.6 of the four highest measured constants, those of Nb₂O₅, SrTa₂O₆, LaLuO₃ and a bismuth borate.", "electronic_dielectric_constant": 2.72, "static_dielectric_constant": 5.19, "mean_born_charges_e": {"B": 2.15, "N": -2.05, "O": -1.76, "Si": 3.31}}, "notes_on_the_results": {"caution": ["In this cell, as last relaxed in r²SCAN+rVV10 by our DFT code, boron has only two neighbours within 2 Å at 1 of 6 sites. The learned potential's fast quench often leaves such atoms, which a real glass needn't have. In r²SCAN+rVV10, cells with them typically have a harmonic mode at 1,800 to 2,100 cm⁻¹, which cells without them lack."]}, "run_times": ["r²SCAN+rVV10 relaxation, perturbation theory with a field and Allen–Feldman sums in our DFT code (97 atoms): 321 s on 16 vCPUs (AMD EPYC)."]}